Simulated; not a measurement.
{"formula": "CuAl", "space_group": "C2/m", "property": "dilute substitutional solute", "of": {"solute": "Ti"}, "method": {"name": "r²SCAN supercell, relaxed in a fixed cell and corrected for its strain", "program": "dft", "known_error": "In pure non-magnetic metals, plain r²SCAN missed 22 measured heats of solution by 0.13 eV on average and up to 0.5, 32 changes of volume by 0.6 Å³ and up to 3.8, with transition metals' the worst, and 18 bindings with a vacancy by 0.07 eV and up to 0.2, and all three heats at saturation were 0.3 to 0.7 eV too high; no compound was checked."}, "notes": ["One atom of Ti took the place of one of Al or Cu in a supercell of 80 atoms that repeats every 10.6 Å, and the atoms were relaxed in the fixed cell. Each of six unlike sites was calculated.", "An element's sites are numbered in the order in which the structure lists them."], "values": {"replaces": "Al", "site": ["Al", "4i", 0.1557, 0, 0.8499], "heat_of_solution_from_its_element_eV": 0.39, "chemical_potential_of_the_replaced_atom_for_that_heat_from_its_element_eV": -0.26, "heat_of_solution_at_saturation_eV": 1.59, "change_of_volume_Å3_per_solute_atom": 2.5}, "structure": {"cell": {"a": 11.989, "b": 4.064, "c": 6.859, "beta": 124.98}, "sites": [["Cu", "2a", 0, 0, 0], ["Cu", "4i", 0.1088, 0, 0.4455], ["Cu", "4i", 0.2579, 0, 0.2753], ["Al", "2d", 0, 0.5, 0.5], ["Al", "4i", 0.1557, 0, 0.8499], ["Al", "4i", 0.3773, 0, 0.7591]], "relaxed_in": "r²SCAN", "starting_structure": "a measured one from the Crystallography Open Database"}, "ground_state": {"method": "r²SCAN", "program": "dft", "energy_above_hull_meV_per_atom": 0, "magnetic_order": "none"}, "notes_on_the_results": {"notes": ["Its heat of solution on Al2 is 0.39 eV, counted from ω-Ti (space group P6/mmm, lower in r²SCAN than its usual form). That is for the growth of the host that favours the solute most, with a chemical potential, counted from the element at 0 K, of −0.26 eV for Al, in equilibrium with solid Cu₉Al₄ from the Materials Project. The heat would be 0.60 eV on Al3, 0.72 eV on Cu2, 0.77 eV on Al1, 1.20 eV on Cu3 and 1.28 eV on Cu1, in the growth that favours each. So those differences needn't be site preferences. The Ti prefers the site of Al2 to that of Cu2 by 0.43 eV where the host is grown poorest in Al, and the site of Al2 to that of Cu2 by 0.23 eV where it is poorest in Cu. At saturation the heat on Al2 is 1.59 eV, with chemical potentials, counted from the elements at 0 K, of −1.20 eV for Ti and −0.26 eV for Al, in equilibrium with solid TiCu₆Al₆ (structure by analogy) and solid Cu₉Al₄ from the Materials Project. That heat depends on how stable solid TiCu₆Al₆ really is, for which only a predicted structure was used. The higher the heat at saturation, the less dissolves.", "With the Ti on Al2, relaxing moves the nearest atoms: 6 Cu by up to 0.13 Å outwards; 4 Al by 0.03 Å inwards on average. The Ti ends 0.10 Å off the site, and as nearest neighbours has 6 Cu at 2.50 to 2.71 Å and 4 Al at 2.84 Å. By the cell's stress and the host's bulk modulus, each atom of Ti would swell the crystal by 2.5 Å³, or 19% of a mean atom's volume. The Ti has next to no moment.", "On Al3 the Ti would change the volume by +2.8 Å³, and has 8 Cu at 2.52 to 2.84 Å and 3 Al at 2.84 to 3.00 Å. On Cu2 it would change the volume by +9.3 Å³, and has 4 Cu at 2.58 to 2.64 Å and 7 Al at 2.59 to 2.71 Å. On Al1 it would change the volume by +4.1 Å³, and has 6 Cu at 2.43 to 2.59 Å and 6 Al at 2.87 to 2.90 Å. On Cu3 it would change the volume by +10.4 Å³, and has 7 Al at 2.51 to 2.77 Å and 4 Cu at 2.54 to 2.59 Å.", "No site between the atoms was calculated. Each cell was relaxed again after the Ti had been pushed 0.3 Å off its place, so that no symmetry could hold it. That gained no more than 0.02 eV. A lower form may still have been missed. Zero-point motion and the entropy of vibrations are left out."]}, "run_times": {"this_property": ["Choice of a supercell: 3 s on 16 vCPUs (AMD EPYC).", "r²SCAN single point (10 atoms, 1,176 k-points): 2.4 min on 4 vCPUs (Intel Xeon 6975P-C).", "r²SCAN single point, 14 runs: from 34 s (10 atoms, 1,176 k-points) to 5.8 min (80 atoms, 147 k-points) on 16 vCPUs (AMD EPYC), summing to 42 min.", "r²SCAN relaxation in a fixed cell, 18 runs (80 atoms, 16 k-points): from 46 s (4 steps) to 2.2 min (5 steps) on 16 vCPUs (AMD EPYC), summing to 26 min.", "Together these used 19 vCPU-hours.", "Its runs, timed or not, include those on the perfect crystal, but not any shared ones behind its elements' energies and its competing phases."]}}